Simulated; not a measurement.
{"formula": "Mn2FeSbO6", "space_group": "P2_1/c", "property": "magnetic ground state among collinear orders", "method": {"name": "r²SCAN+U (U = 1.7 eV on Mn and 2.5 eV on Fe)", "program": "dft", "known_error": "On oxides and halides with a U in our tests, it told rightly whether a magnet has a net moment or is an antiferromagnet in 158 of 184, missed measured ordered moments by 0.3 μB on average, and gave an order to 10 of 11 that really have none."}, "notes": ["The moments are spins alone, and a site's is that within a sphere whose radius is about 0.4 of its atom's shortest bond.", "A label such as O1 counts that element's sites, in the structure's order.", "The values with spin–orbit coupling rest on a further run, with no atom moved and the spins started along c. All the others leave it out.", "A real form can lie above another if it is made at high pressure or temperature. DFT can also misrank two forms, as r²SCAN puts rutile above anatase, and hcp Co above bcc.", "In our tests on oxides, the gap in r²SCAN with a U missed measured ones by 0.5 eV on average, and was about as often too wide as too narrow."], "caution": "Some of these results are doubtful; see the notes after them.", "values": {"magnetic_order": "antiferromagnetic", "kind_of_order_is_decided_in_this_method": true, "net_moment_μB_per_formula_unit": 0.0, "site_moments_μB": {"Mn": [4.2, -4.2], "Fe": [4.0, -4.0], "O1": [0.09, -0.09, 0.05, -0.05], "O2": [0.09, -0.09], "O3": [0.12, -0.12, 0.07, -0.07]}, "with_spin_orbit": {"sizes_of_spin_moments_μB": {"Mn": 4.2, "Fe": 3.99}}, "without_it_on_the_same_k_points": {"sizes_of_spin_moments_μB": {"Mn": 4.2, "Fe": 4.0}}, "list_of_orders": [{"order": "the ground state's order (spins opposed in none of the Fe–Mn pairs at 3.09 Å, half at 3.20 Å and half at 3.33 Å)", "energy_meV_per_magnetic_atom": -37}, {"order": "spins opposed in all of the Fe–Mn pairs at 3.09 Å, none at 3.20 Å and none at 3.33 Å", "energy_meV_per_magnetic_atom": -35}, {"order": "Fe opposed to Mn (spins opposed in all of the Fe–Mn pairs at 3.09 Å, all at 3.20 Å and all at 3.33 Å)", "energy_meV_per_magnetic_atom": -35}, {"order": "spins opposed in all of the Fe–Mn pairs at 3.09 Å, all at 3.20 Å and none at 3.33 Å", "energy_meV_per_magnetic_atom": -34}, {"order": "parallel spins", "energy_meV_per_magnetic_atom": 0}]}, "measured": ["The measured magnetic order is antiferromagnetic, in an incommensurate elliptical spiral, by neutron diffraction, at low temperature (Dos Santos García et al., Journal of Physics: Condensed Matter, 2013).", "A real order can be non-collinear, or repeat over a longer distance than any of the few arrangements that are calculated.", "Measured on Mn2FeSbO6 (ilmenite-type, Fe/Sb disordered, R-3): saturation moment per atom 0.435 μB (ceramic, 10 K, SQUID magnetometry)."], "structure": {"cell": {"a": 5.24, "b": 5.396, "c": 9.255, "beta": 124.11}, "sites": [["Mn", "4e", 0.2337, 0.0492, 0.7464], ["Fe", "2a", 0, 0, 0], ["Sb", "2d", 0.5, 0, 0.5], ["O", "4e", 0.1279, 0.19, 0.4397], ["O", "4e", 0.2478, 0.6946, 0.4322], ["O", "4e", 0.3766, 0.0581, 0.2552]], "relaxed_in": "r²SCAN+U (U = 1.7 eV on Mn and 2.5 eV on Fe)", "starting_structure": "a calculated one from the Materials Project"}, "ground_state": {"method": "r²SCAN+U", "program": "dft", "energy_above_hull_meV_per_atom": 40}, "notes_on_the_results": {"notes": ["By their coarse meshes of k-points, the list's energies can be several meV off.", "The crystal lies 40 meV per atom above another structure of this formula, one from the Materials Project in space group R3.", "Spins are parallel out to 3.08 Å, and opposed in half of the Fe–Mn pairs at 3.21 Å and in half at 3.34 Å.", "This is the lowest state found from 20 collinear starts. The list's distances and energies, per Mn or Fe atom, are from rougher runs with fewer k-points, on the structure relaxed from parallel spins. With the two compared states relaxed and with the full k-points, this state lies 39 meV per Mn or Fe atom below parallel spins. In rougher runs, whose k-points may differ, another magnetic order has nearly the lowest one's energy, and a gap in r²SCAN+U that is about 0.3 eV narrower. The list leaves out further states, from −31 up."]}}